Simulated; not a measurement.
{"formula": "In2PaNbO8", "space_group": "Cmmm", "property": "effective masses", "method": {"name": "r²SCAN without spin–orbit coupling or phonons, as the bare bands' conductivity masses, averaged over each edge's carriers at 300 K", "program": "The DFT code and BoltzTraP2 26.3.1", "known_error": "We have no test on f bands, whose masses depend strongly on the functional."}, "notes": ["A carrier's mass is the harmonic mean over directions.", "The distance to the next band is the least at one k-point, among the states within 0.1 eV of the edge.", "In reality an actinide's 5f bands are much changed by spin–orbit coupling and by correlation, which are left out, so the figures for any edge that is made of them are only a rough guide.", "Coordinates of k are in the reciprocal axes of the conventional cell.", "The remaining notes are on the crystal's structure and ground state.", "Few compounds of Pa have been made, so a missing competing phase is likelier than usual.", "Where empty 5f levels set the gap, that in r²SCAN can be far narrower than a hybrid functional's, and we haven't tested it against measurement.", "With spin–orbit coupling a gap in r²SCAN is usually too narrow, so it needn't be nearer the real one than the gap without."], "caution": "Some of these results are doubtful; see the notes after them.", "structure": {"cell": {"a": 6.847, "b": 6.957, "c": 6.664}, "sites": [["In", "4k", 0, 0, 0.2606], ["Pa", "2b", 0.5, 0, 0], ["Nb", "2c", 0.5, 0, 0.5], ["O", "4g", 0.1934, 0, 0], ["O", "4h", 0.211, 0, 0.5], ["O", "8n", 0, 0.3139, 0.2702]], "relaxed_in": "r²SCAN", "starting_structure": "a calculated one from the Alexandria database"}, "values": {"electron_mass_mₑ": 2.0, "electron_masses_by_direction_mₑ": {"along c": 1.4, "along b": 2.4, "along a": 2.5}, "electron_density_of_states_mass_mₑ": 2.6, "effective_density_of_conduction_states_at_300_K_per_cm3": 1.1e+20, "conduction_bottom_at": "zone-boundary point k = (0, 1, 0.5)", "distance_to_the_next_conduction_band_eV": 0.13, "hole_mass_mₑ": 1.1, "hole_masses_by_direction_mₑ": {"along a": 0.47, "along c": 2.4, "along b": 8.1}, "hole_density_of_states_mass_mₑ": 2.8, "effective_density_of_valence_states_at_300_K_per_cm3": 1.2e+20, "valence_top_at": "near k = (0, 0.18, 0.03)", "distance_to_the_next_valence_band_eV": 0.0}, "ground_state": {"method": "r²SCAN", "program": "dft", "energy_above_hull_meV_per_atom": 32, "magnetic_order": "none"}, "notes_on_the_results": {"notes": ["HSE06 puts the conduction bottom at Γ, so the electrons' masses may differ from these.", "HSE06 puts the valence top at Γ, so the holes' masses may differ from these."]}, "run_times": {"this_property": ["r²SCAN single point with band energies, 3 runs (12 atoms, 72 k-points): from 7 s (bands at 85 k-points) to 9 s (bands at 75 k-points) on 4 vCPUs, summing to 23 s.", "r²SCAN single point with band energies, 4 runs (12 atoms, 72 k-points): from 4 s (bands at 252 k-points) to 17 s (bands at 320 k-points) on 16 vCPUs, summing to 38 s.", "BoltzTraP2, band interpolation and Boltzmann transport (12 atoms, 7 bands, 650 irreducible k-points): 34 s on 4 vCPUs (AMD EPYC).", "Together these used 14 vCPU-minutes."]}}